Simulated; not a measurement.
{"formula": "Ni2CuAl", "space_group": "P4/mmm", "property": "electron–phonon coupling and superconductivity", "method": {"name": "Harmonic phonons and their coupling to the electrons by linear response in r²SCAN, without spin–orbit coupling, and then the isotropic Eliashberg equations, with an assumed μ* of 0.13, the conventional value (arXiv:cond-mat/9604124), which we take at the phonons' root mean square energy", "program": "dft", "known_error": "In our tests on 39 superconductors it gave 0.3 to 5.5 times the measured transition temperature, and typically 1.3 times, on 20 its λ was typically 1.5 times the value inferred from experiment, and a few metals that hardly superconduct, or don't, got transitions of up to 12 K."}, "notes": ["The mesh of phonons stands for a supercell 11 Å wide. The electrons' smearing of 0.4 eV, with which the phonons were calculated, can hide a weak charge-density wave. For the sums over the Fermi surface, the phonons and their coupling were interpolated onto a much denser mesh.", "A transition temperature of zero means that none was found down to 0.1 K."], "caution": "Some of these results are doubtful; see the notes after them.", "structure": {"cell": {"a": 3.667, "c": 3.332}, "sites": [["Ni", "2e", 0, 0.5, 0.5], ["Cu", "1a", 0, 0, 0], ["Al", "1c", 0.5, 0.5, 0]], "relaxed_in": "r²SCAN", "starting_structure": "a calculated one from the Open Quantum Materials Database"}, "values": {"electron_phonon_coupling_lambda": 0.11, "lambda_by_the_element_that_moves": {"Ni": 0.06, "Cu": 0.03, "Al": 0.02}, "three_lowest_branches_share_of_lambda_percent": 46, "most_strongly_coupled_share_of_the_zone_that_gives_half_of_lambda_percent": 28, "superconducting_temperature_K": 0.0, "superconducting_temperature_at_other_mu_star_K": {"0.10": 0, "0.16": 0}, "superconducting_temperature_anisotropic_K": 0.0, "sommerfeld_coefficient_with_phonon_enhancement_mJ_per_K2_per_mol_of_formula_units": 2.2, "states_of_both_spins_at_fermi_level_per_eV_per_atom": 0.21, "plasma_energy_eV": 4.1, "root_mean_square_fermi_speed_1e6_m_per_s": 0.58, "coupling_weighted_logarithmic_mean_phonon_energy_meV": 20, "coupling_weighted_root_mean_square_phonon_energy_meV": 24, "lambda_times_mean_square_phonon_energy_meV2": 64, "phonon_energy_below_which_half_of_lambda_lies_meV": 20, "highest_phonon_energy_meV": 43}, "ground_state": {"method": "r²SCAN", "program": "dft", "energy_above_hull_meV_per_atom": 0, "magnetic_order": "none"}, "notes_on_the_results": {"notes": ["The density of states is averaged over much less than 0.1 eV, and a mean over that range differs from it.", "With an eighth of the points on the mesh for the Fermi surface, λ comes out 1% lower. The full mesh's density of states is within 3% of the converged one. The phonons' own mesh wasn't refined. At q = (0.5, 0, 0), q = (0.5, 0, 0.5), q = (0.5, 0.5, 0) and q = (0.5, 0.5, 0.5) in the reciprocal axes of the cell that is given, where a distortion would double the primitive cell, the phonons are merely interpolated, so an instability there could be missed."]}, "run_times": {"this_property": ["r²SCAN single point (4 atoms, 180 k-points): 8 s on 4 vCPUs (Intel Xeon).", "r²SCAN relaxation (4 atoms, 784 k-points, 4 steps): 17 s on 4 vCPUs (Intel Xeon).", "r²SCAN relaxation (4 atoms, 4,536 k-points, 2 steps): 10 s on 16 vCPUs (Intel Xeon).", "r²SCAN DFPT electron–phonon coupling with its ground state, Boltzmann resistivity and Eliashberg equations (4 atoms, 972 k-points, 36-point q-mesh, 18,432-point fine k- and q-mesh): 8.0 min on 60 vCPUs (Intel Xeon).", "Together these used 8.1 vCPU-hours."]}}